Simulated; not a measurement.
{"formula": "K3MgIn3Cl8", "space_group": "R-3m", "property": "electric field gradients and quadrupole couplings", "method": {"name": "r²SCAN+rVV10", "program": "dft", "known_error": "In our tests on 74 crystals, 83 quadrupole couplings of various elements lay typically 10% from the measured ones, and within 25% four times in five, though small ones can be far off."}, "notes": ["The gradients are for atoms at rest. Vzz is the tensor's principal value of largest size. A coupling is the size of eQVzz/h, for the isotope's tabulated quadrupole moment Q (Stone, IAEA, INDC(NDS)-0833, 2021). A site's number counts its element's sites in the structure's order.", "Spin–orbit coupling is left out, which can move the gradients at and beside In. In our tests it moved some heavy elements' by next to nothing, and Bi's in Bi₂Se₃ by over half.", "The remaining notes are on the crystal's structure and ground state.", "The gap of a halide in r²SCAN+rVV10 is typically 25 to 35% too narrow, by our tests."], "values": {"sites": {"K": {"Vzz_1e21_V_per_m2": 1.54, "asymmetry": 0.52, "isotope": "39K", "quadrupole_coupling_size_MHz": 2.25, "highest_NQR_line_MHz": 1.17}, "Mg": {"Vzz_1e21_V_per_m2": -0.025, "asymmetry": 0.0, "isotope": "25Mg", "quadrupole_coupling_size_MHz": 0.121, "highest_NQR_line_MHz": 0.036}, "In": {"Vzz_1e21_V_per_m2": 2.87, "asymmetry": 0.61, "isotope": "115In", "quadrupole_coupling_size_MHz": 53.5, "highest_NQR_line_MHz": 8.64}, "Cl1": {"Vzz_1e21_V_per_m2": 0.38, "asymmetry": 0.0, "Vzz_axis": "along c", "isotope": "35Cl", "quadrupole_coupling_size_MHz": 0.743, "highest_NQR_line_MHz": 0.372}, "Cl2": {"Vzz_1e21_V_per_m2": 2.82, "asymmetry": 0.12, "Vzz_axis": "towards a neighbouring Mg", "isotope": "35Cl", "quadrupole_coupling_size_MHz": 5.58, "highest_NQR_line_MHz": 2.79}}}, "structure": {"cell": {"a": 8.681, "c": 21.872}, "sites": [["K", "9d", 0.5, 0, 0.5], ["Mg", "3b", 0, 0, 0.5], ["In", "9e", 0.5, 0, 0], ["Cl", "6c", 0, 0, 0.2464], ["Cl", "18h", 0.1383, 0.8617, 0.5671]], "relaxed_in": "r²SCAN+rVV10", "starting_structure": "a calculated one from the Alexandria database"}, "ground_state": {"method": "r²SCAN+rVV10", "program": "dft", "energy_above_hull_meV_per_atom": 86, "magnetic_order": "none"}, "notes_on_the_results": {"notes": ["By Löwdin's projections, Cl1's p orbital along the axis of Vzz holds 1.87 electrons, and the two across it 1.87 each on average; Cl2's p orbital along the axis of Vzz holds 1.89 electrons, and the two across it 1.89 each on average. These counts move charge from anions to cations, so they compare only between sites with like neighbours, and to about 0.03 electron. In our tests an imbalance of under 0.2 electron followed the gradient poorly."]}, "run_times": {"this_property": ["r²SCAN+rVV10 single point with electric field gradients (15 atoms, 108 k-points): 19 s on 4 vCPUs (AMD EPYC).", "r²SCAN+rVV10 single point (15 atoms, 108 k-points): 21 s on 4 vCPUs (AMD EPYC).", "Together these used 2.7 vCPU-minutes."]}}